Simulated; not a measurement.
{"formula": "V5Se4S4", "space_group": "C2/m", "property": "magnetic ground state among collinear orders", "method": {"name": "r²SCAN", "program": "dft", "known_error": "On insulators without a U in our tests, it told rightly whether a magnet has a net moment or is an antiferromagnet in 124 of 135, missed measured ordered moments by 0.4 μB on average, and gave an order to 9 of 22 that really have none. Its competing phases and elements may have used any of our builds. Put on one zero, their energies agreed within 0.13 meV per atom in nine of ten, but about one magnetic run in fifty ended in another state."}, "notes": ["The moments are spins alone, and a site's is that within a sphere whose radius is about 0.4 of its atom's shortest bond.", "A label such as V1 counts that element's sites, in the structure's order."], "caution": "Some of these results are doubtful; see the notes after them.", "structure": {"cell": {"a": 11.494, "b": 7.071, "c": 8.253, "beta": 133.52}, "sites": [["V", "2a", 0, 0, 0], ["V", "4h", 0, 0.2145, 0.5], ["V", "4i", 0.2441, 0, 0.9592], ["Se", "4i", 0.2235, 0, 0.6484], ["Se", "4i", 0.3058, 0, 0.3269], ["S", "8j", 0.0528, 0.2401, 0.8405]], "relaxed_in": "r²SCAN", "starting_structure": "a calculated one, made by putting other elements into a structure from the Materials Project or the Crystallography Open Database and relaxing it with the learned potential PET-OMat"}, "values": {"magnetic_order": "ferromagnetic", "kind_of_order_is_decided_in_this_method": true, "net_moment_μB_per_formula_unit": 9.0, "magnetisation_T": 0.43, "site_moments_μB": {"V1": 1.85, "V2": 1.62, "V3": 1.65, "Se1": -0.14, "Se2": -0.12, "S": -0.09}, "list_of_orders": [{"order": "parallel spins", "energy_meV_per_magnetic_atom": 0}, {"order": "spins opposed in none of the V2–V2 pairs at 3.03 Å, none of the V1–V3 pairs at 3.05 Å and half of the V3–V3 pairs at 3.58 Å", "energy_meV_per_magnetic_atom": 17.1}, {"order": "spins opposed in none of the V2–V2 pairs at 3.03 Å, half of the V1–V3 pairs at 3.05 Å and none of the V3–V3 pairs at 3.58 Å", "energy_meV_per_magnetic_atom": 18.1}, {"order": "spins opposed in all of the V2–V2 pairs at 3.03 Å, none of the V1–V3 pairs at 3.05 Å and half of the V3–V3 pairs at 3.58 Å", "energy_meV_per_magnetic_atom": 103}]}, "ground_state": {"method": "r²SCAN", "program": "dft", "energy_above_hull_meV_per_atom": 8}, "notes_on_the_results": {"notes": ["By their coarse meshes of k-points, the list's energies can be several meV off.", "This is the lowest state found from 23 collinear starts. The list's distances and energies, per V, are from rougher runs with fewer k-points, on the structure relaxed from parallel spins. With the two compared states relaxed and with the full k-points, the best other state lies 7.3 meV per V higher. The list leaves out further states, from +32 up.", "Calculated moments can open a gap as narrow as this crystal's in one that is really a metal, as r²SCAN's do in TaSe₂, though a real gap may also be wider."]}}